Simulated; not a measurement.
{"property": "hyperfine couplings of a paramagnetic defect, as ESR and ENDOR would see them", "host": "diamond", "formula": "C", "defect": "Mg on a site of C next to Si on a site of C", "symbol": "Mg_C–Si_C", "charge": 1, "spin_S": "1/2", "method": "Every coupling is calculated by DFT, and not measured, in the plane-wave PAW program VASP 6.6.1 (a patched build), with the tensors as in Szász, Hornos, Marsman and Gali (Phys. Rev. B 88, 075202). Each is under its method's name: the screened hybrid HSE06; DD-PBE0, an unscreened hybrid with a share of 1/ε∞ = 0.173 of exact exchange (with ε∞ from r²SCAN in our DFT code); the meta-GGA r²SCAN; or the GGA PBEsol. With less exact exchange a trapped carrier tends to spread further. The cell has 216 sites, on r²SCAN's lattice from our DFT code, with the Γ point alone, a cutoff of 405 eV and the PAW files C, Mg_pv and Si_GW. The starting structure and the spin came from an earlier search over sites, shapes and spins, in r²SCAN and HSE06 in our DFT code. HSE06 relaxed it at that spin, aiming at forces under 0.05 eV/Å. Each method was then made self-consistent at that one structure and spin, from HSE06's orbitals. The contact term includes VASP's perturbative term for the core's polarisation at C, which VASP finds with a GGA's potential in every method. It leaves out the frozen core's polarisation at Mg and Si. The calculation is scalar-relativistic, with no spin–orbit coupling, and so has no g shift and no orbital term. It has no vibrations either. Nuclear spins, moments and abundances are from EasySpin's table, after Stone (IAEA INDC(NDS)-0658 and 0650).", "lab_check": "For nuclei other than transition-metal guests' own, the method passed its check against 73 measured couplings of 45 centres: HSE06's median error in a coupling's size was 7%, with 65 within 30%. DD-PBE0's was 7%, r²SCAN's 10% and PBEsol's 19%. HSE06's median error in 16 measured quadrupole couplings' sizes was 8%, and 58 of 71 centres had the point group of their source's model. Signs weren't checked, and many of the measured values were read from abstracts or from others' tables. Another 8 measured centres have no finished calculation.", "known_error": "In tests in HSE06 on a few centres, the largest coupling of the atom with the most spin changed by up to 7% in a cell twice as large (5 centres, in SiC, AlN, Si₃N₄ and HfO₂), by up to 3% with a higher cutoff and finer grids (9 centres), and by under 1% when relaxed further (10). In the first two of those tests, weaker couplings changed by up to 11% and 6%. All of those were at the Γ point. For five more centres in smaller cells of InGaZnO₄, In₂O₃ and ZnO, three of them at a mean-value point, the higher cutoff and finer grids changed none by over 4%. In narrower gaps the spin reaches further, and the errors are larger: for Se⁺ in Si, in PBEsol, 512 sites on a mesh changed the nearest Si's coupling by about 20%, and a weaker one by over a factor of two. Each PAW file was tested on a few small radicals or free ions, against all-electron X2C in PySCF in the same functional, with the coupling's operator by our own code. Each isotope below has VASP's error in a for the worst test with s-like spin, and for the worst with pure p or d spin, whose a comes from polarisation alone, where there was such a test. Those errors are percentages of the all-electron HSE06 value, and a positive one lies on the side away from zero. With p or d spin, much of r²SCAN's and PBEsol's difference from HSE06 in a is this error in the core's treatment, so b and the atoms' spins compare the functionals more fairly. The field gradients weren't tested in that way. Quadrupole couplings of B, Zn, Ga, Ge and In may be somewhat off. Searching 61 defects again, with three times the random moves, found a lower state at 7 of their 183 stable charges (4%).", "definitions": "Couplings are for H = S·A·I, with the state's whole spin S, and include the sign of the isotope's magnetic moment. The isotropic part a is the contact term. The axial part b is half of the dipolar principal value of largest size, so an axial tensor has a + 2b along its axis and a − b across it. At g = 2, 28.0 MHz splits a line by 1 mT. Vzz is the electric field gradient's principal value of largest size, and η is |Vxx − Vyy|/|Vzz|. In the methods other than HSE06, b and Vzz are from the principal values whose axes lie nearest to HSE06's. An atom's spin is the net spin, in electrons, of all the space that is nearer to it than to any other atom, so a vacancy's is shared among its neighbours. The parts by angular momentum are those within its PAW sphere, which misses much of a diffuse orbital and can take in some of a neighbour's. Places are in Å from the defect's middle. They and the axes are in the Cartesian frame of the primitive cell below. A small v is a vacancy.", "notes": ["In HSE06 17% of the net spin lies on the half of the cell's atoms that are furthest from the defect and from its main spins, so its couplings probably depend on the cell's size."], "structure_in_HSE06": {"in_words": "One Mg lies between the sites, with 9 C at 1.82 to 2.12 Å and 1 Si at 2.23 Å. One Si lies 0.40 Å from a 4-fold site of C, with 5 C at 1.82 to 2.30 Å and 1 Mg at 2.23 Å. A 4-fold site of C is empty, 1.08 Å from the Mg and 1.15 Å from the Si. Those two atoms are 2.23 Å apart.", "atoms_as_element_x_y_z_spin": ["Mg 0.63 -0.64 0.64 0.02", "Si -0.64 0.65 -0.66 0.00", "C 0.93 -0.95 -1.13 0.05", "C 0.93 1.13 0.96 0.05", "C -1.15 -0.99 0.99 0.26", "C 0.13 1.82 -1.82 0.08", "C -1.81 1.81 0.14 0.02", "C -1.81 -0.13 -1.81 0.02", "C 1.84 -1.85 -0.08 0.00", "C 1.84 0.08 1.85 0.00", "C -0.08 -1.85 1.86 0.01", "C 2.71 -0.89 0.89 0.00", "C 0.88 -2.72 0.89 0.00", "C 0.88 -0.89 2.73 0.00"]}, "spin_on_all_atoms_by_element": {"HSE06": {"C": 0.98, "Mg": 0.02, "Si": 0.0}, "DD-PBE0": {"C": 0.98, "Mg": 0.02, "Si": 0.0}, "r²SCAN": {"C": 0.98, "Mg": 0.02, "Si": 0.0}, "PBEsol": {"C": 0.97, "Mg": 0.02, "Si": 0.01}}, "isotopes": {"²⁹Si": {"I": "1/2", "γ/2π_MHz/T": -8.465, "natural_abundance_percent": 4.6832, "tests_on_radicals": {"with s-like spin": {"all_electron_a_in_HSE06_MHz": -416, "VASP's_error_percent": {"HSE06": 1, "r²SCAN": -5, "PBEsol": 2}}, "with pure p spin": {"all_electron_a_in_HSE06_MHz": -145, "VASP's_error_percent": {"HSE06": 3, "r²SCAN": -15, "PBEsol": 8}}, "VASP's_error_in_b_in_HSE06_percent": -1}}, "²⁵Mg": {"I": "5/2", "γ/2π_MHz/T": -2.608, "Q_barn": 0.199, "natural_abundance_percent": 10.0, "tests_on_radicals": {"with s-like spin": {"all_electron_a_in_HSE06_MHz": -177, "VASP's_error_percent": {"HSE06": 0, "r²SCAN": -6, "PBEsol": 0}}, "VASP's_error_in_b_in_HSE06_percent": 1}}, "¹³C": {"I": "1/2", "γ/2π_MHz/T": 10.708, "natural_abundance_percent": 1.07, "tests_on_radicals": {"with s-like spin": {"all_electron_a_in_HSE06_MHz": 288, "VASP's_error_percent": {"HSE06": 1, "r²SCAN": 9, "PBEsol": 5}}, "with pure p spin": {"all_electron_a_in_HSE06_MHz": 83.2, "VASP's_error_percent": {"HSE06": 5, "r²SCAN": 40, "PBEsol": 19}}, "VASP's_error_in_b_in_HSE06_percent": 3}}}, "about_the_shells": "No symmetry was imposed on the runs. The approximate point group has those of the crystal's operations that keep the nearby atoms within 0.07 Å (0.2 Å in a flexible network, if its bonds match), and the main spins and their couplings within 15%, in HSE06 or on a mesh if one was run. Spins and tensors are averaged over it, since the supercell and its k-point often have less symmetry than the defect. Where they split like nuclei by more than that, the group found is too low. A shell is the nuclei of one element that lie about as far from the defect's middle and whose principal values match within about 5% of the largest, by symmetry or by chance. Its values are their mean, and its place, neighbours and axis are those of one of them. Only the defect's own atoms, those with the most spin and the most strongly coupled are given, and none that lies nearly as close to the defect's image in the next cell. The values are for one frozen structure, whose spin can be gathered on fewer atoms than ESR finds. A real centre that hops or tunnels between like distortions shows their average, and one on another of the host's sites may differ.", "approximate_point_group": "Cs", "shells": [{"nucleus": "²⁹Si", "count": 1, "role": "the defect's own", "place_Å": "-0.64 0.65 -0.66", "from_the_nearest_atom_with_the_most_spin_Å": 2.38, "neighbours": "3 C at 1.82 Å and 1 Mg at 2.23 Å", "spin_on_each_atom": {"HSE06": -0.004, "DD-PBE0": 0.001, "r²SCAN": -0.001, "PBEsol": 0.013}, "spin_in_its_sphere_in_HSE06": {"s": -0.005, "p": -0.014, "d": 0.021}, "isotropic_a_MHz": {"HSE06": 47.4, "DD-PBE0": 38.8, "r²SCAN": 33.9, "PBEsol": 16.6}, "axial_b_MHz": {"HSE06": 2.2, "DD-PBE0": 1.69, "r²SCAN": 1.7, "PBEsol": 0.74}, "principal_values_in_HSE06_MHz": [51.8, 45.4, 45.0], "axis_of_b_in_HSE06": "-0.09 0.70 -0.70"}, {"nucleus": "²⁵Mg", "count": 1, "role": "the defect's own", "place_Å": "0.63 -0.64 0.64", "from_the_nearest_atom_with_the_most_spin_Å": 1.85, "neighbours": "9 C at 1.82 to 2.12 Å and 1 Si at 2.23 Å", "spin_on_each_atom": {"HSE06": 0.024, "DD-PBE0": 0.023, "r²SCAN": 0.018, "PBEsol": 0.02}, "spin_in_its_sphere_in_HSE06": {"p": 0.01, "d": 0.012}, "isotropic_a_MHz": {"HSE06": 1.03, "DD-PBE0": 0.83, "r²SCAN": 0.1, "PBEsol": 0.28}, "axial_b_MHz": {"HSE06": -2.04, "DD-PBE0": -1.88, "r²SCAN": -1.54, "PBEsol": -1.51}, "principal_values_in_HSE06_MHz": [3.1, -3.05, 3.04], "axis_of_b_in_HSE06": "0.86 0.36 -0.36", "quadrupole_coupling_eQVzz/h_MHz": {"HSE06": -9.41, "DD-PBE0": -9.13, "r²SCAN": -8.46, "PBEsol": -8.68}, "η_in_HSE06": 0.61}, {"nucleus": "¹³C", "count": 1, "role": "the one with the most spin in HSE06", "place_Å": "-1.15 -0.99 0.99", "neighbours": "3 C at 1.47 to 1.62 Å and 1 Mg at 1.85 Å", "spin_on_each_atom": {"HSE06": 0.261, "DD-PBE0": 0.235, "r²SCAN": 0.199, "PBEsol": 0.173}, "spin_in_its_sphere_in_HSE06": {"s": 0.012, "p": 0.17}, "isotropic_a_MHz": {"HSE06": 50.0, "DD-PBE0": 42.0, "r²SCAN": 46.1, "PBEsol": 24.9}, "core's_part_of_a_in_HSE06_MHz": -36.9, "axial_b_MHz": {"HSE06": 31.5, "DD-PBE0": 28.5, "r²SCAN": 24.8, "PBEsol": 20.7}, "principal_values_in_HSE06_MHz": [113, 18.7, 18.1], "axis_of_b_in_HSE06": "0.66 0.53 -0.53"}, {"nucleus": "¹³C", "count": 1, "place_Å": "0.13 1.82 -1.82", "from_the_nearest_atom_with_the_most_spin_Å": 4.18, "neighbours": "3 C at 1.52 to 1.53 Å and 1 Si at 1.82 Å", "spin_on_each_atom": {"HSE06": 0.078, "DD-PBE0": 0.077, "r²SCAN": 0.07, "PBEsol": 0.069}, "spin_in_its_sphere_in_HSE06": {"s": 0.004, "p": 0.053}, "isotropic_a_MHz": {"HSE06": 20.1, "DD-PBE0": 18.1, "r²SCAN": 19.8, "PBEsol": 13.1}, "core's_part_of_a_in_HSE06_MHz": -11.4, "axial_b_MHz": {"HSE06": 10.0, "DD-PBE0": 9.83, "r²SCAN": 9.17, "PBEsol": 8.65}, "principal_values_in_HSE06_MHz": [40.1, 10.1, 9.94], "axis_of_b_in_HSE06": "0.61 0.56 -0.56"}, {"nucleus": "¹³C", "count": 2, "place_Å": "-2.71 -2.72 0.91", "from_the_nearest_atom_with_the_most_spin_Å": 2.34, "neighbours": "4 C at 1.52 to 1.55 Å", "spin_on_each_atom": {"HSE06": 0.033, "DD-PBE0": 0.031, "r²SCAN": 0.028, "PBEsol": 0.026}, "spin_in_its_sphere_in_HSE06": {"s": 0.003, "p": 0.024}, "isotropic_a_MHz": {"HSE06": 12.9, "DD-PBE0": 11.4, "r²SCAN": 12.3, "PBEsol": 8.1}, "core's_part_of_a_in_HSE06_MHz": -5.12, "axial_b_MHz": {"HSE06": 4.95, "DD-PBE0": 4.65, "r²SCAN": 4.35, "PBEsol": 3.79}, "principal_values_in_HSE06_MHz": [22.8, 7.99, 7.85], "axis_of_b_in_HSE06": "0.66 0.60 -0.45"}, {"nucleus": "¹³C", "count": 2, "place_Å": "0.93 -0.95 -1.13", "from_the_nearest_atom_with_the_most_spin_Å": 2.97, "neighbours": "3 C at 1.47 to 1.66 Å and 1 Mg at 1.82 Å", "spin_on_each_atom": {"HSE06": 0.045, "DD-PBE0": 0.042, "r²SCAN": 0.036, "PBEsol": 0.034}, "spin_in_its_sphere_in_HSE06": {"s": 0.002, "p": 0.03}, "isotropic_a_MHz": {"HSE06": 7.88, "DD-PBE0": 6.67, "r²SCAN": 6.64, "PBEsol": 4.82}, "core's_part_of_a_in_HSE06_MHz": -6.49, "axial_b_MHz": {"HSE06": 5.84, "DD-PBE0": 5.42, "r²SCAN": 4.81, "PBEsol": 4.31}, "principal_values_in_HSE06_MHz": [19.6, 2.13, 1.96], "axis_of_b_in_HSE06": "0.69 -0.30 -0.65"}, {"nucleus": "¹³C", "count": 2, "place_Å": "-1.85 -1.83 0.01", "from_the_nearest_atom_with_the_most_spin_Å": 1.48, "neighbours": "4 C at 1.48 to 1.57 Å", "spin_on_each_atom": {"HSE06": 0.012, "DD-PBE0": 0.012, "r²SCAN": 0.01, "PBEsol": 0.013}, "spin_in_its_sphere_in_HSE06": {"s": -0.001, "p": 0.006}, "isotropic_a_MHz": {"HSE06": -9.68, "DD-PBE0": -8.35, "r²SCAN": -7.02, "PBEsol": -5.07}, "core's_part_of_a_in_HSE06_MHz": -1.79, "axial_b_MHz": {"HSE06": 2.91, "DD-PBE0": 2.77, "r²SCAN": 2.6, "PBEsol": 2.36}, "principal_values_in_HSE06_MHz": [-13.0, -12.2, -3.86], "axis_of_b_in_HSE06": "0.76 0.62 -0.19"}, {"nucleus": "¹³C", "count": 2, "place_Å": "-1.81 -0.13 -1.81", "from_the_nearest_atom_with_the_most_spin_Å": 3.0, "neighbours": "3 C at 1.52 to 1.54 Å and 1 Si at 1.82 Å", "spin_on_each_atom": {"HSE06": 0.02, "DD-PBE0": 0.02, "r²SCAN": 0.018, "PBEsol": 0.018}, "spin_in_its_sphere_in_HSE06": {"p": 0.014}, "isotropic_a_MHz": {"HSE06": 2.39, "DD-PBE0": 2.19, "r²SCAN": 2.8, "PBEsol": 1.85}, "core's_part_of_a_in_HSE06_MHz": -3.06, "axial_b_MHz": {"HSE06": 2.77, "DD-PBE0": 2.72, "r²SCAN": 2.58, "PBEsol": 2.44}, "principal_values_in_HSE06_MHz": [7.92, -0.55, -0.22], "axis_of_b_in_HSE06": "0.75 0.60 0.28"}], "agreement_between_methods": {"about": "Each is against HSE06. The overlap is 1 − Σ|s − s′|/Σ(|s| + |s′|) over all atoms, and is 1 where their spins are the same. The counts and the mean are over the shells above that have a principal value of 5 MHz or more in HSE06, and the mean is of the changes' sizes, in the principal value whose axis lies nearest to that of HSE06's largest.", "DD-PBE0": {"overlap_of_the_atoms'_spins": 0.96, "shells_with_the_same_sign_of_a": "7 of 7", "same_strongest_shell": true, "mean_change_in_the_largest_principal_value_percent": 10}, "r²SCAN": {"overlap_of_the_atoms'_spins": 0.88, "shells_with_the_same_sign_of_a": "7 of 7", "same_strongest_shell": true, "mean_change_in_the_largest_principal_value_percent": 14}, "PBEsol": {"overlap_of_the_atoms'_spins": 0.85, "shells_with_the_same_sign_of_a": "7 of 7", "same_strongest_shell": true, "mean_change_in_the_largest_principal_value_percent": 35}}, "host_crystal": {"space_group": "Fd-3m", "primitive_cell_Å": ["0.0000 1.7799 -1.7799", "-1.7799 -1.7799 0.0000", "0.0000 1.7799 1.7799"], "supercell_matrix": [[-3, 0, 3], [-3, 0, -3], [-3, -6, -3]], "nearest_image_Å": 10.7}, "run_times": ["a rough start in PBEsol or PBEsol+U, an HSE06 relaxation, and the couplings in HSE06 and then in the three other methods, in VASP (216 atoms): 7,344 s on 16 vCPUs (AMD EPYC)."]}